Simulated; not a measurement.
{"formula": "Rb2CuF6", "space_group": "I4/mmm", "property": "band gap and magnetic moments under pressure", "method": {"name": "r²SCAN, from cells of slightly less and more volume with the shape and atoms relaxed, at 0 K", "program": "dft", "known_error": "In our tests of r²SCAN on nine mostly stiff crystals without moments, the gap's dE/d ln V was on average 1.0 eV from the measured one and its dE/dP 7 meV per GPa, though a soft crystal's error per GPa can be many times that, and those tests say nothing of a magnet's slopes."}, "notes": ["The remaining notes are on the crystal's structure and ground state.", "r²SCAN can choose the wrong magnetic order, or give one to a crystal that really has none."], "caution": "Some of these results are doubtful; see the notes after them.", "structure": {"cell": {"a": 6.08, "c": 8.117}, "sites": [["Rb", "4d", 0, 0.5, 0.25], ["Cu", "2a", 0, 0, 0], ["F", "4e", 0, 0, 0.2161], ["F", "8h", 0.216, 0.216, 0]], "relaxed_in": "r²SCAN", "starting_structure": "a calculated one from the Materials Project"}, "values": {"gap_slope_with_pressure_meV_per_GPa": null, "gap_slope_with_log_volume_eV": null, "least_direct_gap_slope_with_log_volume_eV": null, "log_moment_slope_with_log_volume": null, "hydrostatic_bulk_modulus_GPa": null}, "ground_state": {"method": "r²SCAN", "program": "dft", "energy_above_hull_meV_per_atom": 0, "band_gap_eV": 0.37, "magnetic_order": "antiferromagnetic", "kind_of_order_is_decided_in_this_method": false}, "notes_on_the_results": {"notes": ["Under pressure the cell has a strain that costs next to nothing, so no slope is given.", "Its elastic constants didn't settle whether the structure is mechanically stable, and these results are for it with its symmetry kept.", "The remaining notes are on the crystal's structure and ground state.", "The crystal's relaxation began in space group Fm-3m with 9 atoms in the primitive cell, and didn't keep that symmetry.", "Learned potentials relaxed some other structures of this formula and put them higher, and DFT didn't calculate them, so one may still be lower.", "The magnetic order is undecided, since the lowest states are too close to rank with confidence.", "Without a U, the gap in r²SCAN of a compound with moments on an open d shell can be several times too narrow."]}, "run_times": {"this_property": ["r²SCAN relaxation in a fixed cell, 4 runs (18 atoms, 144 k-points, spin-polarised): from 18 s (4 steps) to 61 s (6 steps) on 16 vCPUs (Intel Xeon), summing to 2.5 min."]}}